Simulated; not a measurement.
{"material": "amorphous Tb₀.₆Hf₀.₄O₁.₇ on GaN", "family": "amorphous insulators on GaN and silicon carbide", "design": {"channel": "GaN", "host": "Tb", "guest": "Hf", "share": 0.4, "nitrogen": 0}, "what": "one periodic stack of amorphous Tb₀.₆Hf₀.₄O₁.₇ and GaN(0001), with two interfaces", "formula": "Ga120Hf16Tb24H18N120O77", "method": "Quenched from the melt with the learned potential PET-MAD, and partly relaxed in r²SCAN (our DFT code) with the channel's inner planes held. The barriers use this stack's line-up, HSE06 edges for the channel, and dielectric-dependent PBE0 edges for the vibrating glass. The channel is two mirrored halves, whose backs are capped with hydrogen and face each other across a gap.", "check_against_measurements": {"summary": "Barriers for holes were compared with 18 photoemission values from three groups, mostly of simple oxides on GaN. A change of insulator within one group's values was 0.63 eV off, against 1.03 eV for predicting no change, but among the metal oxides alone it was hardly better than predicting no change. Barriers for electrons failed the same check (1.6 eV off, no better than no change), and oxynitrides, the interface's own dipole and the other properties are unchecked.", "properties": {"barrier for holes": {"bar": "missed, with an error in a change of 0.63 eV, where 0.5 was allowed and predicting no change gives 1.03", "least_change_taken_as_resolved": "0.65 eV"}}, "failed": {"barrier for electrons": "an error in a change of 1.63 eV, against a bar of 0.50 and 1.60 for predicting no change"}}, "known_limit": "Against 12 measured cases on GaN and SiC, ten of this method's conduction edges were within about 0.8 eV, as often high as low. MgO's was about 3 eV too low, and that of an oxide of Al and Ti 1.5 eV too high. So a change in the barrier for electrons between insulators was no better than predicting none. Where our DFT code holds a lanthanide's 4f shell in the core, it uses pslibrary's PAW files with an added f projector. That projector was set by agreement with VASP, so a repeat in VASP isn't wholly independent.", "caveats": ["The learned potential treated Tb as Y. DFT has Tb with its 4f shell in the core, so the edges leave out any 4f levels.", "By our own rule, a cell is partly crystallised if its cations' strongest Bragg peak is over half a perfect crystal's. Glassy ones have 0.15 to 0.4 of it, and some lie between.", "The hybrid's gaps of these glasses can miss those of real films by about 2 eV either way. Silica's is 9.9 eV against a measured 8.9 (Afanas'ev and Stesmans, 2000), and MgO's barriers on GaN are 2.3 eV for holes and 0.1 for electrons, against a measured 1.2 and 2.8 (Supardan and colleagues, 2019)."], "quench_ps": 13.8, "partly_crystallised": false, "strongest_bragg_peak_of_the_cations": 0.374, "barriers_ev": {"electrons": 1.328, "holes": 1.422}, "r2scan_gap_at_one_k_point_ev": 2.327, "largest_force_left_ev_angstrom": 0.101, "structure_from_learned_potential": {"lattice_angstrom": [[9.567, 5.524, 0.0], [-9.567, 5.524, 0.0], [0.0, 0.0, 47.563]], "sites_fractional": [["Ga", 0.9917, 0.5055, 0.589], ["Ga", 0.1635, 0.833, 0.5892], ["Ga", 0.9905, 0.0032, 0.5897], ["Ga", 0.1622, 0.3313, 0.5907], ["Ga", 0.3283, 0.6615, 0.59], ["Ga", 0.3225, 0.1593, 0.5888], ["Ga", 0.4904, 0.4904, 0.5905], ["Ga", 0.655, 0.8251, 0.5886], ["Ga", 0.4922, 0.9986, 0.5916], ["Ga", 0.6608, 0.3356, 0.5889], ["Ga", 0.8345, 0.6762, 0.5905], ["Ga", 0.8272, 0.1698, 0.5893], ["N", 0.1641, 0.6656, 0.5764], ["N", 0.3298, 0.998, 0.5757], ["N", 0.1579, 0.1658, 0.5758], ["N", 0.3278, 0.4965, 0.5764], ["N", 0.4923, 0.8319, 0.5768], ["N", 0.4905, 0.3275, 0.576], ["N", 0.6591, 0.6606, 0.5771], ["N", 0.8211, 0.9978, 0.5765], ["N", 0.6595, 0.166, 0.5769], ["N", 0.8261, 0.5047, 0.5756], ["N", 0.9995, 0.8401, 0.576], ["N", 0.9962, 0.3362, 0.5773], ["Ga", 0.1667, 0.6666, 0.5353], ["Ga", 0.3334, 0.9998, 0.5352], ["Ga", 0.1655, 0.1666, 0.5352], ["Ga", 0.3327, 0.4995, 0.5355], ["Ga", 0.4987, 0.8336, 0.5356], ["Ga", 0.4987, 0.3327, 0.5352], ["Ga", 0.6658, 0.6652, 0.5356], ["Ga", 0.832, 0.9998, 0.5353], ["Ga", 0.6653, 0.1661, 0.5356], ["Ga", 0.8325, 0.5008, 0.5351], ["Ga", 0.0001, 0.8343, 0.5353], ["Ga", 0.0002, 0.3339, 0.5357], ["N", 0.0, 0.5, 0.5218], ["N", 0.1667, 0.8333, 0.5218], ["N", 0.0, 0.0, 0.5218], ["N", 0.1667, 0.3333, 0.5218], ["N", 0.3333, 0.6667, 0.5218], ["N", 0.3333, 0.1667, 0.5218], ["N", 0.5, 0.5, 0.5218], ["N", 0.6667, 0.8333, 0.5218], ["N", 0.5, 0.0, 0.5218], ["N", 0.6667, 0.3333, 0.5218], ["N", 0.8333, 0.6667, 0.5218], ["N", 0.8333, 0.1667, 0.5218], ["Ga", 0.0, 0.5, 0.4807], ["Ga", 0.1667, 0.8333, 0.4807], ["Ga", 0.0, 0.0, 0.4807], ["Ga", 0.1667, 0.3333, 0.4807], ["Ga", 0.3333, 0.6667, 0.4807], ["Ga", 0.3333, 0.1667, 0.4807], ["Ga", 0.5, 0.5, 0.4807], ["Ga", 0.6667, 0.8333, 0.4807], ["Ga", 0.5, 0.0, 0.4807], ["Ga", 0.6667, 0.3333, 0.4807], ["Ga", 0.8333, 0.6667, 0.4807], ["Ga", 0.8333, 0.1667, 0.4807], ["N", 0.1667, 0.6667, 0.4672], ["N", 0.3333, 1.0, 0.4672], ["N", 0.1667, 0.1667, 0.4672], ["N", 0.3333, 0.5, 0.4672], ["N", 0.5, 0.8333, 0.4672], ["N", 0.5, 0.3333, 0.4672], ["N", 0.6667, 0.6667, 0.4672], ["N", 0.8333, 1.0, 0.4672], ["N", 0.6667, 0.1667, 0.4672], ["N", 0.8333, 0.5, 0.4672], ["N", 0.0, 0.8333, 0.4672], ["N", 1.0, 0.3333, 0.4672], ["Ga", 0.1667, 0.6667, 0.4261], ["Ga", 0.3333, 1.0, 0.4261], ["Ga", 0.1667, 0.1667, 0.4261], ["Ga", 0.3333, 0.5, 0.4261], ["Ga", 0.5, 0.8333, 0.4261], ["Ga", 0.5, 0.3333, 0.4261], ["Ga", 0.6667, 0.6667, 0.4261], ["Ga", 0.8333, 1.0, 0.4261], ["Ga", 0.6667, 0.1667, 0.4261], ["Ga", 0.8333, 0.5, 0.4261], ["Ga", 0.0, 0.8333, 0.4261], ["Ga", 1.0, 0.3333, 0.4261], ["N", 0.0, 0.5, 0.4126], ["N", 0.1667, 0.8333, 0.4126], ["N", 0.0, 0.0, 0.4126], ["N", 0.1667, 0.3333, 0.4126], ["N", 0.3333, 0.6667, 0.4126], ["N", 0.3333, 0.1667, 0.4126], ["N", 0.5, 0.5, 0.4126], ["N", 0.6667, 0.8333, 0.4126], ["N", 0.5, 0.0, 0.4126], ["N", 0.6667, 0.3333, 0.4126], ["N", 0.8333, 0.6667, 0.4126], ["N", 0.8333, 0.1667, 0.4126], ["Ga", 0.0, 0.5, 0.3715], ["Ga", 0.1667, 0.8333, 0.3715], ["Ga", 0.0, 0.0, 0.3715], ["Ga", 0.1667, 0.3333, 0.3715], ["Ga", 0.3333, 0.6667, 0.3715], ["Ga", 0.3333, 0.1667, 0.3715], ["Ga", 0.5, 0.5, 0.3715], ["Ga", 0.6667, 0.8333, 0.3715], ["Ga", 0.5, 0.0, 0.3715], ["Ga", 0.6667, 0.3333, 0.3715], ["Ga", 0.8333, 0.6667, 0.3715], ["Ga", 0.8333, 0.1667, 0.3715], ["N", 0.1667, 0.6667, 0.358], ["N", 0.3333, 1.0, 0.358], ["N", 0.1667, 0.1667, 0.358], ["N", 0.3333, 0.5, 0.358], ["N", 0.5, 0.8333, 0.358], ["N", 0.5, 0.3333, 0.358], ["N", 0.6667, 0.6667, 0.358], ["N", 0.8333, 1.0, 0.358], ["N", 0.6667, 0.1667, 0.358], ["N", 0.8333, 0.5, 0.358], ["N", 0.0, 0.8333, 0.358], ["N", 1.0, 0.3333, 0.358], ["H", 0.3333, 1.0, 0.3366], ["H", 0.1667, 0.1667, 0.3366], ["H", 0.3333, 0.5, 0.3366], ["H", 0.5, 0.8333, 0.3366], ["H", 0.6667, 0.6667, 0.3366], ["H", 0.6667, 0.1667, 0.3366], ["H", 0.8333, 0.5, 0.3366], ["H", 0.0, 0.8333, 0.3366], ["H", 1.0, 0.3333, 0.3366], ["Ga", 0.9991, 0.5006, 0.0014], ["Ga", 0.1668, 0.8341, 0.0018], ["Ga", 0.0021, 0.0029, 0.9979], ["Ga", 0.1662, 0.3361, 0.9975], ["Ga", 0.3336, 0.669, 0.9997], ["Ga", 0.3316, 0.1686, 0.002], ["Ga", 0.5022, 0.5043, 0.0038], ["Ga", 0.6621, 0.8347, 0.9972], ["Ga", 0.4987, 0.0011, 0.999], ["Ga", 0.6728, 0.3351, 0.0012], ["Ga", 0.8341, 0.6686, 0.999], ["Ga", 0.8351, 0.1685, 0.9979], ["N", 0.1674, 0.667, 0.014], ["N", 0.3338, 0.0018, 0.0136], ["N", 0.1652, 0.1708, 0.0129], ["N", 0.3309, 0.5006, 0.0136], ["N", 0.4997, 0.8359, 0.0132], ["N", 0.5031, 0.3342, 0.0142], ["N", 0.671, 0.6739, 0.0132], ["N", 0.8318, 0.0003, 0.0116], ["N", 0.6671, 0.1654, 0.013], ["N", 0.8338, 0.5039, 0.0141], ["N", 0.9997, 0.8353, 0.0134], ["N", 0.0004, 0.3336, 0.013], ["Ga", 0.1672, 0.6666, 0.0548], ["Ga", 0.3341, 0.0001, 0.0547], ["Ga", 0.1655, 0.1673, 0.0541], ["Ga", 0.3316, 0.4997, 0.0545], ["Ga", 0.5007, 0.8337, 0.0541], ["Ga", 0.5007, 0.3331, 0.0551], ["Ga", 0.6687, 0.6693, 0.0544], ["Ga", 0.833, 0.9999, 0.0532], ["Ga", 0.6671, 0.1659, 0.0542], ["Ga", 0.8334, 0.501, 0.0549], ["Ga", 0.9996, 0.8339, 0.0543], ["Ga", 0.0001, 0.3326, 0.0541], ["N", 0.0, 0.5, 0.0681], ["N", 0.1667, 0.8333, 0.0681], ["N", 0.0, 0.0, 0.0681], ["N", 0.1667, 0.3333, 0.0681], ["N", 0.3333, 0.6667, 0.0681], ["N", 0.3333, 0.1667, 0.0681], ["N", 0.5, 0.5, 0.0681], ["N", 0.6667, 0.8333, 0.0681], ["N", 0.5, 0.0, 0.0681], ["N", 0.6667, 0.3333, 0.0681], ["N", 0.8333, 0.6667, 0.0681], ["N", 0.8333, 0.1667, 0.0681], ["Ga", 0.0, 0.5, 0.1092], ["Ga", 0.1667, 0.8333, 0.1092], ["Ga", 0.0, 0.0, 0.1092], ["Ga", 0.1667, 0.3333, 0.1092], ["Ga", 0.3333, 0.6667, 0.1092], ["Ga", 0.3333, 0.1667, 0.1092], ["Ga", 0.5, 0.5, 0.1092], ["Ga", 0.6667, 0.8333, 0.1092], ["Ga", 0.5, 0.0, 0.1092], ["Ga", 0.6667, 0.3333, 0.1092], ["Ga", 0.8333, 0.6667, 0.1092], ["Ga", 0.8333, 0.1667, 0.1092], ["N", 0.1667, 0.6667, 0.1227], ["N", 0.3333, 1.0, 0.1227], ["N", 0.1667, 0.1667, 0.1227], ["N", 0.3333, 0.5, 0.1227], ["N", 0.5, 0.8333, 0.1227], ["N", 0.5, 0.3333, 0.1227], ["N", 0.6667, 0.6667, 0.1227], ["N", 0.8333, 1.0, 0.1227], ["N", 0.6667, 0.1667, 0.1227], ["N", 0.8333, 0.5, 0.1227], ["N", 0.0, 0.8333, 0.1227], ["N", 1.0, 0.3333, 0.1227], ["Ga", 0.1667, 0.6667, 0.1638], ["Ga", 0.3333, 1.0, 0.1638], ["Ga", 0.1667, 0.1667, 0.1638], ["Ga", 0.3333, 0.5, 0.1638], ["Ga", 0.5, 0.8333, 0.1638], ["Ga", 0.5, 0.3333, 0.1638], ["Ga", 0.6667, 0.6667, 0.1638], ["Ga", 0.8333, 1.0, 0.1638], ["Ga", 0.6667, 0.1667, 0.1638], ["Ga", 0.8333, 0.5, 0.1638], ["Ga", 0.0, 0.8333, 0.1638], ["Ga", 1.0, 0.3333, 0.1638], ["N", 0.0, 0.5, 0.1773], ["N", 0.1667, 0.8333, 0.1773], ["N", 0.0, 0.0, 0.1773], ["N", 0.1667, 0.3333, 0.1773], ["N", 0.3333, 0.6667, 0.1773], ["N", 0.3333, 0.1667, 0.1773], ["N", 0.5, 0.5, 0.1773], ["N", 0.6667, 0.8333, 0.1773], ["N", 0.5, 0.0, 0.1773], ["N", 0.6667, 0.3333, 0.1773], ["N", 0.8333, 0.6667, 0.1773], ["N", 0.8333, 0.1667, 0.1773], ["Ga", 0.0, 0.5, 0.2184], ["Ga", 0.1667, 0.8333, 0.2184], ["Ga", 0.0, 0.0, 0.2184], ["Ga", 0.1667, 0.3333, 0.2184], ["Ga", 0.3333, 0.6667, 0.2184], ["Ga", 0.3333, 0.1667, 0.2184], ["Ga", 0.5, 0.5, 0.2184], ["Ga", 0.6667, 0.8333, 0.2184], ["Ga", 0.5, 0.0, 0.2184], ["Ga", 0.6667, 0.3333, 0.2184], ["Ga", 0.8333, 0.6667, 0.2184], ["Ga", 0.8333, 0.1667, 0.2184], ["N", 0.1667, 0.6667, 0.2319], ["N", 0.3333, 1.0, 0.2319], ["N", 0.1667, 0.1667, 0.2319], ["N", 0.3333, 0.5, 0.2319], ["N", 0.5, 0.8333, 0.2319], ["N", 0.5, 0.3333, 0.2319], ["N", 0.6667, 0.6667, 0.2319], ["N", 0.8333, 1.0, 0.2319], ["N", 0.6667, 0.1667, 0.2319], ["N", 0.8333, 0.5, 0.2319], ["N", 0.0, 0.8333, 0.2319], ["N", 1.0, 0.3333, 0.2319], ["H", 0.3333, 1.0, 0.2533], ["H", 0.1667, 0.1667, 0.2533], ["H", 0.3333, 0.5, 0.2533], ["H", 0.5, 0.8333, 0.2533], ["H", 0.6667, 0.6667, 0.2533], ["H", 0.6667, 0.1667, 0.2533], ["H", 0.8333, 0.5, 0.2533], ["H", 0.0, 0.8333, 0.2533], ["H", 1.0, 0.3333, 0.2533], ["Hf", 0.2914, 0.2719, 0.6533], ["Tb", 0.0079, 0.3731, 0.6505], ["Tb", 0.8405, 0.8566, 0.9363], ["O", 0.6694, 0.6239, 0.7347], ["Hf", 0.4789, 0.8404, 0.9335], ["O", 0.3426, 0.6522, 0.6294], ["Tb", 0.3392, 0.8139, 0.763], ["Tb", 0.3473, 0.9737, 0.8332], ["Hf", 0.2058, 0.4779, 0.7111], ["O", 0.468, 0.2583, 0.7363], ["O", 0.3408, 0.1811, 0.963], ["O", 0.791, 0.3515, 0.6796], ["O", 0.8257, 0.1728, 0.6291], ["O", 0.1526, 0.1091, 0.7389], ["O", 0.7791, 0.2825, 0.7674], ["O", 0.8544, 0.9314, 0.8937], ["Tb", 0.0551, 0.9031, 0.6519], ["O", 0.2113, 0.8783, 0.6856], ["O", 0.6278, 0.446, 0.8544], ["O", 0.4936, 0.9971, 0.9595], ["O", 0.1685, 0.3615, 0.958], ["O", 0.6373, 0.8074, 0.629], ["O", 0.2821, 0.1341, 0.6266], ["O", 0.0325, 0.3042, 0.6909], ["Tb", 0.8752, 0.1625, 0.7921], ["O", 0.1527, 0.1129, 0.6794], ["Tb", 0.7343, 0.3288, 0.8432], ["O", 0.2338, 0.1021, 0.8946], ["Tb", 0.9893, 0.106, 0.7112], ["O", 0.8812, 0.7348, 0.78], ["O", 0.0156, 0.1302, 0.8549], ["O", 0.5538, 0.8109, 0.7489], ["O", 0.183, 0.6567, 0.7904], ["Tb", 0.3132, 0.8042, 0.6545], ["Tb", 0.8067, 0.5287, 0.6518], ["O", 0.0748, 0.1052, 0.7907], ["Hf", 0.5113, 0.3375, 0.9466], ["O", 0.9426, 0.4739, 0.8219], ["Tb", 0.8592, 0.3151, 0.7226], ["O", 0.246, 0.7542, 0.848], ["O", 0.1686, 0.8275, 0.9628], ["Hf", 0.2414, 0.6722, 0.8863], ["O", 0.3386, 0.4594, 0.6794], ["Hf", 0.7918, 0.7422, 0.703], ["O", 0.9674, 0.5119, 0.6271], ["O", 0.4028, 0.6696, 0.9054], ["O", 0.4666, 0.4198, 0.9135], ["Hf", 0.141, 0.5335, 0.8243], ["O", 0.8499, 0.6757, 0.9591], ["O", 0.8914, 0.8896, 0.7338], ["Hf", 0.5279, 0.45, 0.8195], ["Hf", 0.775, 0.9855, 0.6472], ["Hf", 0.6831, 0.7535, 0.7695], ["O", 0.1786, 0.4984, 0.8634], ["Hf", 0.0944, 0.6997, 0.7121], ["O", 0.4161, 0.0021, 0.7898], ["Tb", 0.3621, 0.5109, 0.9373], ["O", 0.9547, 0.0045, 0.6282], ["O", 0.7764, 0.1553, 0.831], ["O", 0.9898, 0.5083, 0.9628], ["O", 0.9335, 0.7062, 0.6867], ["O", 0.3213, 0.8547, 0.9113], ["Hf", 0.0198, 0.9288, 0.7662], ["O", 0.4419, 0.2514, 0.6783], ["Tb", 0.8024, 0.0776, 0.8743], ["Tb", 0.4374, 0.2765, 0.8793], ["O", 0.5684, 0.6256, 0.7998], ["O", 0.4814, 0.7664, 0.683], ["Tb", 0.0456, 0.9586, 0.8758], ["O", 0.2383, 0.6583, 0.7294], ["Tb", 0.0002, 0.3634, 0.934], ["O", 0.0077, 0.0015, 0.9599], ["O", 0.1309, 0.3544, 0.8064], ["O", 0.6477, 0.8332, 0.9576], ["Tb", 0.2301, 0.3032, 0.7658], ["O", 0.8626, 0.7138, 0.6283], ["O", 0.4569, 0.9889, 0.7241], ["O", 0.1582, 0.3218, 0.63], ["O", 0.6401, 0.6022, 0.6769], ["O", 0.183, 0.0253, 0.8355], ["O", 0.071, 0.5756, 0.9109], ["O", 0.349, 0.461, 0.7346], ["O", 0.1301, 0.5815, 0.6814], ["Tb", 0.5425, 0.2181, 0.7744], ["O", 0.3903, 0.2938, 0.7933], ["Tb", 0.2703, 0.0068, 0.9311], ["O", 0.8089, 0.9438, 0.783], ["Hf", 0.0191, 0.681, 0.9405], ["O", 0.0674, 0.3314, 0.7416], ["O", 0.8387, 0.2607, 0.8984], ["Tb", 0.3012, 0.0711, 0.7129], ["O", 0.8422, 0.9199, 0.6808], ["O", 0.1681, 0.8277, 0.6276], ["O", 0.4796, 0.9929, 0.6305], ["O", 0.6737, 0.4065, 0.8012], ["O", 0.1488, 0.8579, 0.7449], ["Hf", 0.1701, 0.2019, 0.8288], ["Tb", 0.5957, 0.1845, 0.6577], ["O", 0.0265, 0.8231, 0.9128], ["Tb", 0.8931, 0.5375, 0.7805], ["O", 0.4978, 0.1942, 0.9171], ["Hf", 0.4847, 0.6291, 0.654], ["O", 0.6562, 0.3466, 0.6273], ["O", 0.7832, 0.0856, 0.7257], ["O", 0.6262, 0.9784, 0.9075], ["O", 0.6677, 0.0387, 0.6748], ["O", 0.8425, 0.1936, 0.9594], ["O", 0.3525, 0.6782, 0.9612], ["O", 0.6774, 0.3365, 0.9618], ["O", 0.9384, 0.5428, 0.7344], ["Hf", 0.5912, 0.9335, 0.7129], ["O", 0.3513, 0.3519, 0.8449], ["Tb", 0.5011, 0.4362, 0.7112], ["Tb", 0.67, 0.1645, 0.9317], ["O", 0.5079, 0.501, 0.9655], ["O", 0.5152, 0.1599, 0.8507], ["O", 0.4582, 0.4639, 0.6293]]}, "structure_after_r2scan": {"lattice_angstrom": [[9.567, 5.524, 0.0], [-9.567, 5.524, 0.0], [0.0, 0.0, 47.563]], "sites_fractional": [["Ga", 0.9953, 0.5043, 0.5893], ["Ga", 0.168, 0.8316, 0.5893], ["Ga", 0.9946, 0.0022, 0.5897], ["Ga", 0.167, 0.33, 0.5909], ["Ga", 0.3321, 0.6603, 0.5904], ["Ga", 0.3262, 0.1581, 0.589], ["Ga", 0.4944, 0.49, 0.5906], ["Ga", 0.6584, 0.8249, 0.5889], ["Ga", 0.4967, 0.9985, 0.5914], ["Ga", 0.6641, 0.3347, 0.5892], ["Ga", 0.8386, 0.6761, 0.5907], ["Ga", 0.8311, 0.1695, 0.59], ["N", 0.1677, 0.6641, 0.5765], ["N", 0.3335, 0.9973, 0.5758], ["N", 0.162, 0.1649, 0.5759], ["N", 0.3317, 0.4958, 0.5765], ["N", 0.4955, 0.8307, 0.5769], ["N", 0.4938, 0.3268, 0.5762], ["N", 0.6627, 0.6606, 0.5773], ["N", 0.8246, 0.9974, 0.5768], ["N", 0.664, 0.1661, 0.5769], ["N", 0.8298, 0.5042, 0.576], ["N", 0.0038, 0.8396, 0.5761], ["N", 0.0003, 0.3352, 0.5777], ["Ga", 0.1673, 0.6665, 0.5354], ["Ga", 0.3338, 0.9998, 0.5352], ["Ga", 0.1661, 0.1666, 0.5352], ["Ga", 0.3331, 0.4994, 0.5356], ["Ga", 0.499, 0.8334, 0.5356], ["Ga", 0.4991, 0.3326, 0.5353], ["Ga", 0.6663, 0.6652, 0.5357], ["Ga", 0.8322, 0.9998, 0.5354], ["Ga", 0.6659, 0.1662, 0.5357], ["Ga", 0.8328, 0.5009, 0.5353], ["Ga", 0.0008, 0.8344, 0.5353], ["Ga", 0.0006, 0.3338, 0.5359], ["N", 0.0, 0.5, 0.5218], ["N", 0.1667, 0.8333, 0.5218], ["N", 0.0, 0.0, 0.5218], ["N", 0.1667, 0.3333, 0.5218], ["N", 0.3333, 0.6667, 0.5218], ["N", 0.3333, 0.1667, 0.5218], ["N", 0.5, 0.5, 0.5218], ["N", 0.6667, 0.8333, 0.5218], ["N", 0.5, 0.0, 0.5218], ["N", 0.6667, 0.3333, 0.5218], ["N", 0.8333, 0.6667, 0.5218], ["N", 0.8333, 0.1667, 0.5218], ["Ga", 0.0, 0.5, 0.4807], ["Ga", 0.1667, 0.8333, 0.4807], ["Ga", 0.0, 0.0, 0.4807], ["Ga", 0.1667, 0.3333, 0.4807], ["Ga", 0.3333, 0.6667, 0.4807], ["Ga", 0.3333, 0.1667, 0.4807], ["Ga", 0.5, 0.5, 0.4807], ["Ga", 0.6667, 0.8333, 0.4807], ["Ga", 0.5, 0.0, 0.4807], ["Ga", 0.6667, 0.3333, 0.4807], ["Ga", 0.8333, 0.6667, 0.4807], ["Ga", 0.8333, 0.1667, 0.4807], ["N", 0.1667, 0.6667, 0.4672], ["N", 0.3333, 1.0, 0.4672], ["N", 0.1667, 0.1667, 0.4672], ["N", 0.3333, 0.5, 0.4672], ["N", 0.5, 0.8333, 0.4672], ["N", 0.5, 0.3333, 0.4672], ["N", 0.6667, 0.6667, 0.4672], ["N", 0.8333, 1.0, 0.4672], ["N", 0.6667, 0.1667, 0.4672], ["N", 0.8333, 0.5, 0.4672], ["N", 0.0, 0.8333, 0.4672], ["N", 1.0, 0.3333, 0.4672], ["Ga", 0.1667, 0.6667, 0.4261], ["Ga", 0.3333, 1.0, 0.4261], ["Ga", 0.1667, 0.1667, 0.4261], ["Ga", 0.3333, 0.5, 0.4261], ["Ga", 0.5, 0.8333, 0.4261], ["Ga", 0.5, 0.3333, 0.4261], ["Ga", 0.6667, 0.6667, 0.4261], ["Ga", 0.8333, 1.0, 0.4261], ["Ga", 0.6667, 0.1667, 0.4261], ["Ga", 0.8333, 0.5, 0.4261], ["Ga", 0.0, 0.8333, 0.4261], ["Ga", 1.0, 0.3333, 0.4261], ["N", 0.0, 0.5, 0.4126], ["N", 0.1667, 0.8333, 0.4126], ["N", 0.0, 0.0, 0.4126], ["N", 0.1667, 0.3333, 0.4126], ["N", 0.3333, 0.6667, 0.4126], ["N", 0.3333, 0.1667, 0.4126], ["N", 0.5, 0.5, 0.4126], ["N", 0.6667, 0.8333, 0.4126], ["N", 0.5, 0.0, 0.4126], ["N", 0.6667, 0.3333, 0.4126], ["N", 0.8333, 0.6667, 0.4126], ["N", 0.8333, 0.1667, 0.4126], ["Ga", 0.0, 0.5, 0.3715], ["Ga", 0.1667, 0.8333, 0.3715], ["Ga", 0.0, 0.0, 0.3715], ["Ga", 0.1667, 0.3333, 0.3715], ["Ga", 0.3333, 0.6667, 0.3715], ["Ga", 0.3333, 0.1667, 0.3715], ["Ga", 0.5, 0.5, 0.3715], ["Ga", 0.6667, 0.8333, 0.3715], ["Ga", 0.5, 0.0, 0.3715], ["Ga", 0.6667, 0.3333, 0.3715], ["Ga", 0.8333, 0.6667, 0.3715], ["Ga", 0.8333, 0.1667, 0.3715], ["N", 0.1667, 0.6667, 0.358], ["N", 0.3333, 1.0, 0.358], ["N", 0.1667, 0.1667, 0.358], ["N", 0.3333, 0.5, 0.358], ["N", 0.5, 0.8333, 0.358], ["N", 0.5, 0.3333, 0.358], ["N", 0.6667, 0.6667, 0.358], ["N", 0.8333, 1.0, 0.358], ["N", 0.6667, 0.1667, 0.358], ["N", 0.8333, 0.5, 0.358], ["N", 0.0, 0.8333, 0.358], ["N", 1.0, 0.3333, 0.358], ["H", 0.3333, 1.0, 0.3366], ["H", 0.1667, 0.1667, 0.3366], ["H", 0.3333, 0.5, 0.3366], ["H", 0.5, 0.8333, 0.3366], ["H", 0.6667, 0.6667, 0.3366], ["H", 0.6667, 0.1667, 0.3366], ["H", 0.8333, 0.5, 0.3366], ["H", 0.0, 0.8333, 0.3366], ["H", 1.0, 0.3333, 0.3366], ["Ga", 0.0016, 0.5003, 0.0016], ["Ga", 0.1684, 0.8329, 0.0024], ["Ga", 0.0045, 0.0026, 0.9985], ["Ga", 0.1687, 0.3358, 0.9978], ["Ga", 0.3365, 0.6685, 0.9995], ["Ga", 0.3345, 0.1693, 0.0025], ["Ga", 0.5045, 0.5036, 0.0033], ["Ga", 0.6649, 0.8346, 0.9976], ["Ga", 0.5011, 0.0006, 0.9989], ["Ga", 0.6751, 0.3352, 0.0009], ["Ga", 0.8366, 0.6685, 0.9991], ["Ga", 0.8373, 0.1685, 0.9978], ["N", 0.1703, 0.6662, 0.0141], ["N", 0.3362, 0.0015, 0.0136], ["N", 0.1678, 0.171, 0.0132], ["N", 0.3338, 0.5005, 0.0135], ["N", 0.5019, 0.8357, 0.0131], ["N", 0.5063, 0.3348, 0.0144], ["N", 0.6728, 0.6731, 0.0131], ["N", 0.8341, 0.0006, 0.0118], ["N", 0.6693, 0.1655, 0.0128], ["N", 0.8361, 0.5036, 0.014], ["N", 0.0016, 0.8345, 0.0137], ["N", 0.0025, 0.3332, 0.0131], ["Ga", 0.1676, 0.6663, 0.0548], ["Ga", 0.3344, 0.0001, 0.0548], ["Ga", 0.1658, 0.1674, 0.0543], ["Ga", 0.332, 0.4996, 0.0544], ["Ga", 0.5007, 0.8337, 0.0541], ["Ga", 0.5013, 0.3334, 0.0551], ["Ga", 0.6688, 0.6691, 0.0543], ["Ga", 0.8331, 0.0, 0.0533], ["Ga", 0.6672, 0.1659, 0.054], ["Ga", 0.8336, 0.501, 0.0548], ["Ga", 0.9996, 0.8336, 0.0544], ["Ga", 0.0003, 0.3325, 0.0541], ["N", 0.0, 0.5, 0.0681], ["N", 0.1667, 0.8333, 0.0681], ["N", 0.0, 0.0, 0.0681], ["N", 0.1667, 0.3333, 0.0681], ["N", 0.3333, 0.6667, 0.0681], ["N", 0.3333, 0.1667, 0.0681], ["N", 0.5, 0.5, 0.0681], ["N", 0.6667, 0.8333, 0.0681], ["N", 0.5, 0.0, 0.0681], ["N", 0.6667, 0.3333, 0.0681], ["N", 0.8333, 0.6667, 0.0681], ["N", 0.8333, 0.1667, 0.0681], ["Ga", 0.0, 0.5, 0.1092], ["Ga", 0.1667, 0.8333, 0.1092], ["Ga", 0.0, 0.0, 0.1092], ["Ga", 0.1667, 0.3333, 0.1092], ["Ga", 0.3333, 0.6667, 0.1092], ["Ga", 0.3333, 0.1667, 0.1092], ["Ga", 0.5, 0.5, 0.1092], ["Ga", 0.6667, 0.8333, 0.1092], ["Ga", 0.5, 0.0, 0.1092], ["Ga", 0.6667, 0.3333, 0.1092], ["Ga", 0.8333, 0.6667, 0.1092], ["Ga", 0.8333, 0.1667, 0.1092], ["N", 0.1667, 0.6667, 0.1227], ["N", 0.3333, 1.0, 0.1227], ["N", 0.1667, 0.1667, 0.1227], ["N", 0.3333, 0.5, 0.1227], ["N", 0.5, 0.8333, 0.1227], ["N", 0.5, 0.3333, 0.1227], ["N", 0.6667, 0.6667, 0.1227], ["N", 0.8333, 1.0, 0.1227], ["N", 0.6667, 0.1667, 0.1227], ["N", 0.8333, 0.5, 0.1227], ["N", 0.0, 0.8333, 0.1227], ["N", 1.0, 0.3333, 0.1227], ["Ga", 0.1667, 0.6667, 0.1638], ["Ga", 0.3333, 1.0, 0.1638], ["Ga", 0.1667, 0.1667, 0.1638], ["Ga", 0.3333, 0.5, 0.1638], ["Ga", 0.5, 0.8333, 0.1638], ["Ga", 0.5, 0.3333, 0.1638], ["Ga", 0.6667, 0.6667, 0.1638], ["Ga", 0.8333, 1.0, 0.1638], ["Ga", 0.6667, 0.1667, 0.1638], ["Ga", 0.8333, 0.5, 0.1638], ["Ga", 0.0, 0.8333, 0.1638], ["Ga", 1.0, 0.3333, 0.1638], ["N", 0.0, 0.5, 0.1773], ["N", 0.1667, 0.8333, 0.1773], ["N", 0.0, 0.0, 0.1773], ["N", 0.1667, 0.3333, 0.1773], ["N", 0.3333, 0.6667, 0.1773], ["N", 0.3333, 0.1667, 0.1773], ["N", 0.5, 0.5, 0.1773], ["N", 0.6667, 0.8333, 0.1773], ["N", 0.5, 0.0, 0.1773], ["N", 0.6667, 0.3333, 0.1773], ["N", 0.8333, 0.6667, 0.1773], ["N", 0.8333, 0.1667, 0.1773], ["Ga", 0.0, 0.5, 0.2184], ["Ga", 0.1667, 0.8333, 0.2184], ["Ga", 0.0, 0.0, 0.2184], ["Ga", 0.1667, 0.3333, 0.2184], ["Ga", 0.3333, 0.6667, 0.2184], ["Ga", 0.3333, 0.1667, 0.2184], ["Ga", 0.5, 0.5, 0.2184], ["Ga", 0.6667, 0.8333, 0.2184], ["Ga", 0.5, 0.0, 0.2184], ["Ga", 0.6667, 0.3333, 0.2184], ["Ga", 0.8333, 0.6667, 0.2184], ["Ga", 0.8333, 0.1667, 0.2184], ["N", 0.1667, 0.6667, 0.2319], ["N", 0.3333, 1.0, 0.2319], ["N", 0.1667, 0.1667, 0.2319], ["N", 0.3333, 0.5, 0.2319], ["N", 0.5, 0.8333, 0.2319], ["N", 0.5, 0.3333, 0.2319], ["N", 0.6667, 0.6667, 0.2319], ["N", 0.8333, 1.0, 0.2319], ["N", 0.6667, 0.1667, 0.2319], ["N", 0.8333, 0.5, 0.2319], ["N", 0.0, 0.8333, 0.2319], ["N", 1.0, 0.3333, 0.2319], ["H", 0.3333, 1.0, 0.2533], ["H", 0.1667, 0.1667, 0.2533], ["H", 0.3333, 0.5, 0.2533], ["H", 0.5, 0.8333, 0.2533], ["H", 0.6667, 0.6667, 0.2533], ["H", 0.6667, 0.1667, 0.2533], ["H", 0.8333, 0.5, 0.2533], ["H", 0.0, 0.8333, 0.2533], ["H", 1.0, 0.3333, 0.2533], ["Hf", 0.3047, 0.2723, 0.6537], ["Tb", 0.0252, 0.3778, 0.651], ["Tb", 0.8464, 0.8578, 0.9364], ["O", 0.6875, 0.6267, 0.7351], ["Hf", 0.4849, 0.8363, 0.9337], ["O", 0.3516, 0.6492, 0.6298], ["Tb", 0.3493, 0.818, 0.7641], ["Tb", 0.3829, 0.9777, 0.8358], ["Hf", 0.2218, 0.4787, 0.7128], ["O", 0.4628, 0.2627, 0.7405], ["O", 0.3488, 0.1821, 0.9639], ["O", 0.8005, 0.3526, 0.6805], ["O", 0.8343, 0.1735, 0.6298], ["O", 0.1639, 0.1043, 0.7391], ["O", 0.8037, 0.2912, 0.7683], ["O", 0.8732, 0.9402, 0.894], ["Tb", 0.0678, 0.9049, 0.6519], ["O", 0.2262, 0.8802, 0.6857], ["O", 0.6454, 0.4425, 0.8574], ["O", 0.4972, 0.9938, 0.9593], ["O", 0.1712, 0.358, 0.9584], ["O", 0.6462, 0.8079, 0.6294], ["O", 0.2914, 0.1323, 0.6271], ["O", 0.0414, 0.3076, 0.6923], ["Tb", 0.9047, 0.1803, 0.7925], ["O", 0.1666, 0.116, 0.6798], ["Tb", 0.7623, 0.3324, 0.8482], ["O", 0.2313, 0.1169, 0.9009], ["Tb", 0.0032, 0.1073, 0.712], ["O", 0.905, 0.7371, 0.7804], ["O", 0.0316, 0.1288, 0.8524], ["O", 0.5795, 0.8184, 0.7506], ["O", 0.1836, 0.6544, 0.7907], ["Tb", 0.3287, 0.8074, 0.6547], ["Tb", 0.814, 0.5283, 0.6522], ["O", 0.1297, 0.0985, 0.7935], ["Hf", 0.5162, 0.334, 0.9457], ["O", 0.9644, 0.4639, 0.823], ["Tb", 0.8764, 0.3178, 0.7225], ["O", 0.268, 0.7491, 0.8474], ["O", 0.1707, 0.8204, 0.9636], ["Hf", 0.2489, 0.67, 0.8866], ["O", 0.3514, 0.4577, 0.6802], ["Hf", 0.8069, 0.7446, 0.7027], ["O", 0.9758, 0.5119, 0.6275], ["O", 0.4092, 0.6673, 0.9053], ["O", 0.4738, 0.4147, 0.9124], ["Hf", 0.1624, 0.5321, 0.825], ["O", 0.8544, 0.6748, 0.9593], ["O", 0.9076, 0.885, 0.7335], ["Hf", 0.5601, 0.4638, 0.822], ["Hf", 0.7858, 0.9855, 0.6475], ["Hf", 0.7143, 0.7623, 0.7694], ["O", 0.1811, 0.4913, 0.8649], ["Hf", 0.1118, 0.7011, 0.712], ["O", 0.4385, 0.0093, 0.7917], ["Tb", 0.3646, 0.5022, 0.9362], ["O", 0.9646, 0.0056, 0.6282], ["O", 0.7908, 0.154, 0.83], ["O", 0.9947, 0.5061, 0.963], ["O", 0.9486, 0.7077, 0.687], ["O", 0.3292, 0.8542, 0.9108], ["Hf", 0.0391, 0.9325, 0.767], ["O", 0.4553, 0.2512, 0.6797], ["Tb", 0.8125, 0.0742, 0.8731], ["Tb", 0.4377, 0.2611, 0.8786], ["O", 0.6089, 0.6424, 0.8014], ["O", 0.4972, 0.7641, 0.684], ["Tb", 0.066, 0.9678, 0.8771], ["O", 0.2563, 0.6603, 0.7301], ["Tb", 0.0061, 0.3622, 0.9338], ["O", 0.0135, 0.9988, 0.9607], ["O", 0.1527, 0.3534, 0.806], ["O", 0.6531, 0.8325, 0.9581], ["Tb", 0.2669, 0.297, 0.7654], ["O", 0.8727, 0.7159, 0.6284], ["O", 0.4757, 0.9947, 0.725], ["O", 0.1706, 0.321, 0.6303], ["O", 0.6534, 0.6027, 0.6767], ["O", 0.2517, 0.0685, 0.8447], ["O", 0.0769, 0.5751, 0.9111], ["O", 0.3696, 0.4698, 0.7354], ["O", 0.1476, 0.5836, 0.6819], ["Tb", 0.5656, 0.2277, 0.7768], ["O", 0.4222, 0.3044, 0.797], ["Tb", 0.2747, 0.0041, 0.933], ["O", 0.8582, 0.9591, 0.7814], ["Hf", 0.0221, 0.6784, 0.9407], ["O", 0.0894, 0.3265, 0.7427], ["O", 0.8419, 0.2615, 0.8958], ["Tb", 0.316, 0.0715, 0.7135], ["O", 0.8557, 0.9214, 0.6807], ["O", 0.1803, 0.8269, 0.6276], ["O", 0.4923, 0.9937, 0.6303], ["O", 0.7011, 0.4142, 0.804], ["O", 0.1734, 0.8597, 0.745], ["Hf", 0.2014, 0.2144, 0.8297], ["Tb", 0.6075, 0.1834, 0.6584], ["O", 0.0375, 0.8241, 0.9133], ["Tb", 0.9232, 0.5422, 0.7817], ["O", 0.4976, 0.1853, 0.9176], ["Hf", 0.4964, 0.6285, 0.6545], ["O", 0.664, 0.3446, 0.6276], ["O", 0.797, 0.0864, 0.7264], ["O", 0.6377, 0.9721, 0.9078], ["O", 0.6782, 0.0359, 0.6755], ["O", 0.8464, 0.1923, 0.9592], ["O", 0.3586, 0.6738, 0.961], ["O", 0.6816, 0.3345, 0.9615], ["O", 0.9593, 0.5451, 0.7346], ["Hf", 0.6063, 0.9339, 0.7142], ["O", 0.3765, 0.3744, 0.8461], ["Tb", 0.5169, 0.4398, 0.7116], ["Tb", 0.6749, 0.1611, 0.9303], ["O", 0.5105, 0.4959, 0.9651], ["O", 0.5486, 0.1549, 0.8557], ["O", 0.4695, 0.4633, 0.6297]]}, "definitions": "The barrier for holes is the channel's valence edge less the insulator's, and that for electrons is the insulator's conduction edge less the channel's. By our own rule, the glass's valence edge passes over one filled level for every 20 anions, which in oxides usually puts it 0.2 to 0.7 eV under the highest, and with nitrogen can put it further. Its conduction edge passes over up to as many empty levels that are spread over fewer than ten atoms.", "run_times": ["r²SCAN and HSE06 on the channel's crystal in our DFT code (4 atoms): 11 s on 16 vCPUs (Intel Xeon).", "melt, quench and vibrations of the glass with PET-MAD, 6 runs (100 atoms): 2,439 to 3,209 s each on 4 vCPUs (AMD EPYC).", "r²SCAN relaxation of the glass in our DFT code, 6 runs (100 atoms): 208 to 530 s each on 16 vCPUs (AMD EPYC, Intel Xeon).", "levels of the glass in our DFT code, once with HSE06 and twice with dielectric-dependent PBE0, 6 runs (100 atoms): 342 to 630 s each on 16 vCPUs (AMD EPYC).", "melt and quench of the insulator on the channel with PET-MAD, 10 runs (285 atoms): 802 to 1,976 s each on 16 vCPUs (AMD EPYC, Intel Xeon).", "r²SCAN relaxation of the stack in our DFT code, 10 runs (375 atoms): 409 to 925 s each on 16 vCPUs (AMD EPYC, Intel Xeon)."]}